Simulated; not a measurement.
{"step": "PH* → H* + P*", "face": "CoSi₂(111)", "about": "Part of a network of reactions for the thermal atomic layer deposition of CoSi2 on itself. The slab was cut from the crystal at rev-vdW-DF2's lattice (a = 5.349 Å), and is 10.7 Å thick, with its lowest 50% of atoms held and Si outermost. In rev-vdW-DF2 it had the lowest surface energy of 18 endings of 9 low-index faces that aren't polar, each in its smallest cell, at chemical potentials midway between those of the film's equilibria with its two neighbouring solids. In rev-vdW-DF2's tests of this slab with Cl, CO and an adatom, a finer k-mesh than the energies' moved an energy of adsorption by up to 0.02 eV (1.6%), a wider cell (where the site was the same) by 0.01 eV (1.2%), and more held layers by 0.09 eV (7.5%), where the percentages are of those energies' mean size.", "method": "Plane-wave PAW DFT in our DFT code. rev-vdW-DF2 made the structures and vibrations, from starts that learned potentials proposed, and r²SCAN+rVV10, optB88-vdW and RPBE are single points on those structures. optB88-vdW is close kin to rev-vdW-DF2, so their agreement shows little, and RPBE has no dispersion, so it binds large fragments too weakly. A star marks what is adsorbed. Each fragment is alone in its cell on a clean face, where a film that grows is crowded and rough. Energies are electronic, with no zero-point energy unless they say so. The slab is Co36Si72, with its lowest 54 atoms held, in a cell of 1.12 nm² by 25 Å, with a dipole correction. Its k-mesh is 2×2 shifted for structures and 3×3 shifted for energies, which are extrapolated from a Gaussian smearing of 0.2 eV. Each energy had a search for lower electronic states. rev-vdW-DF2's also tested for a magnet, and the other methods have spin only where it found one. Wavenumbers are with the slab held still, so by the reduced mass the stretch of a bond to one of its atoms is too low, by up to about half where that atom is much the lighter. Reactants and products are each at their lowest found, and apart, from runs that aren't among those timed here. Atoms count as bonded within 1.22 times the sum of their covalent radii plus 0.1 Å, and hollows of different stacking aren't told apart.", "search": "The learned potential PET-MAD began 18 scans and 40 guesses with the bonds half made, and refined the lowest, which it also tried at 24 other places. Another learned potential climbed from 32 copies of the lowest tops. DFT tried 2 of the lowest paths, and a lower one may exist. Moves between sites and conformers are taken to be faster than the step. One calculator jumped between all these structures, which is the likely cause of any warning on its trajectory's energy.", "known_errors": ["Against 15 barriers of small molecules on Ru, Rh, Ir and NiAl, derived from measurements (three are those of functionals that match molecular beams, one of them RPBE), the mean absolute error was 0.41 eV (46% of the mean size) in rev-vdW-DF2, 0.50 (55%) in r²SCAN+rVV10, 0.35 (39%) in optB88-vdW and 0.16 (18%) in RPBE. On average rev-vdW-DF2 put the 7 from the gas 0.56 eV (77%) too low, the 5 splittings on the surface 0.29 eV (31%) too low and the 3 recombinations 0.28 eV (22%) too high. In rev-vdW-DF2, 29 differences between them of over 0.2 eV (0.87 on average) were 58% off, and 86% had the right sign. So rev-vdW-DF2 missed our pass mark (0.2 eV and 25%, with differences under 50% off and 85% right in sign). RPBE met it. Trends between faces are barely tested. No measured case had a halogen, a precursor or a large ligand, or was on Mo or a silicide.", "A random 162 steps were searched again on PET-MAD alone, about three times as hard and from another seed. In rev-vdW-DF2 its top was over 0.1 eV lower (about 14% of a typical barrier) in 24, and that much higher in 11. Only 10 of the lower ones were converged saddles that lead to the products, and those were at most 0.5 eV lower.", "As a test of the program alone, VASP made r²SCAN+rVV10 single points on the same structures for 1099 steps of smaller fragments without spin. Its barriers differed from our DFT code's by a mean 0.004 eV (0.6% of their mean size), and by at most 0.03."], "outcome": "The top is a saddle that was converged on DFT's forces, with a negative curvature along its mode. DFT relaxations from its two sides gave the structures before and after it. Those could stop at 0.05 eV/Å, so either may be a shelf and no true minimum.", "top_above_the_reactants_eV": {"rev-vdW-DF2": 0.62, "r²SCAN+rVV10": 0.71, "optB88-vdW": 0.63, "RPBE": 0.64, "range": "0.09 eV, 14% of their mean size (0.09 eV without RPBE)"}, "reaction_energy_eV": {"rev-vdW-DF2": -0.08, "r²SCAN+rVV10": -0.09, "optB88-vdW": -0.07, "RPBE": -0.09, "range": "0.02 eV, of values near zero (0.02 eV without RPBE)", "signs": "agree"}, "rates": {"about": "By transition-state theory, at kT/h over the highest in free energy of the top and the two sides, with no tunnelling, diffusion or count of equivalent paths. Where two fragments meet, a constant is per site, and is to be multiplied by both coverages. The adsorbate's atoms vibrate harmonically on a rigid slab, with imaginary modes and those under 50 cm⁻¹ raised to that, which understates the entropy of what is loosely bound.", "°C": [200, 300, 400], "forward": {"rev-vdW-DF2_zero_point_change_to_the_top_eV": -0.09, "rev-vdW-DF2_prefactor_over_the_top_at_300_°C_per_s": "9.0e+12", "log10_rate_constant_per_s": {"rev-vdW-DF2": [7.2, 8.3, 9.0], "r²SCAN+rVV10": [6.2, 7.5, 8.3], "optB88-vdW": [7.1, 8.2, 8.9], "RPBE": [7.0, 8.1, 8.9], "range": [1.0, 0.8, 0.7], "range_without_RPBE": [1.0, 0.8, 0.7]}}, "backward": {"rev-vdW-DF2_zero_point_change_to_the_top_eV": -0.06, "rev-vdW-DF2_prefactor_over_the_top_at_300_°C_per_s": "1.5e+13", "log10_rate_constant_per_s": {"rev-vdW-DF2": [6.2, 7.5, 8.4], "r²SCAN+rVV10": [5.2, 6.7, 7.7], "optB88-vdW": [6.3, 7.5, 8.4], "RPBE": [5.9, 7.2, 8.2], "range": [1.1, 0.8, 0.7], "range_without_RPBE": [1.1, 0.8, 0.7]}}}, "in_rev-vdW-DF2": {"apart": {"PH*": "P to 1 Co and 2 Si", "H*": "H to 1 Co and 1 Si", "P*": "P to 1 Co and 3 Si"}, "along_the_path": {"before": {"eV_against_the_top_on_the_structures_mesh": -0.6, "parting_P1–H2_Å": 1.44, "bonded": "P to 1 Co and 2 Si"}, "top": {"eV_against_the_top_on_the_structures_mesh": 0.0, "parting_P1–H2_Å": 1.99, "bonded": "P to 1 Co and 3 Si; H to 1 Si"}, "after": {"eV_against_the_top_on_the_structures_mesh": -0.18, "parting_P1–H2_Å": 2.94, "bonded": "P to 1 Co and 2 Si; H to 1 Si"}}, "at_the_top": {"bonds_to_the_slab_Å": {"P1–Co(s)": [2.22], "P1–Si(s)": [2.42, 2.43, 2.79], "H2–Si(s)": [1.61]}, "bader_charge_e": -0.84, "bader_charges_e": {"P1": -0.39, "H2": -0.45}, "work_function_eV": {"clean": 5.15, "with_it": 5.12}, "d_band_centre_of_the_bonded_atoms_when_clean_eV": -1.26, "largest_move_of_a_slab_atom_Å": 0.12, "wavenumbers_cm-1": "636i 148 157 309 462 1491", "structure_Å": "P1 0.00 0.00 1.40; H2 -0.01 1.98 1.63; Co(s) 0.01 0.29 -0.80; Si(s) -1.87 -0.82 0.11; Si(s) 1.88 -0.82 0.10; Si(s) 0.00 2.46 0.09"}}, "run_times": ["a search for a fragment's poses with the learned potential PET-MAD (110 atoms): 177 s on 16 vCPUs (AMD EPYC).", "a search for a step's saddles with the learned potential PET-MAD (110 atoms): 491 s on 16 vCPUs (AMD EPYC).", "rev-vdW-DF2 search for a saddle and its ends in our DFT code, with the learned potential PET-MAD choosing the steps (110 atoms): 689 s on 16 vCPUs (AMD EPYC).", "rev-vdW-DF2 relaxation of a slab in our DFT code (108 atoms): 32 s on 16 vCPUs (AMD EPYC).", "rev-vdW-DF2 single point on a slab in our DFT code, with a search for lower electronic states, 3 runs (108 to 110 atoms): 21 to 331 s each on 16 vCPUs (AMD EPYC).", "r²SCAN+rVV10 single point on a slab in our DFT code, with a search for lower electronic states, 2 runs (108 to 110 atoms): 133 to 135 s each on 16 vCPUs (AMD EPYC).", "optB88-vdW single point on a slab in our DFT code, with a search for lower electronic states, 2 runs (108 to 110 atoms): 38 to 62 s each on 16 vCPUs (AMD EPYC, Intel Xeon).", "RPBE single point on a slab in our DFT code, with a search for lower electronic states, 2 runs (108 to 110 atoms): 31 to 45 s each on 16 vCPUs (AMD EPYC).", "searches for saddles and their ends with a learned potential, and not DFT (110 atoms): 19 s on one shared H100.", "rev-vdW-DF2 force constants of an adsorbate by finite differences in our DFT code (110 atoms): 148 s on 16 vCPUs (AMD EPYC)."]}